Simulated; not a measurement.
{"formula": "Ta3Mo2Ir", "space_group": "P4/mmm", "property": "relaxed structure and formation energy", "method": {"name": "r²SCAN", "program": "dft", "known_error": "On alloys and other crystals with few anions or none in our tests, it missed measured formation enthalpies by 0.05 eV per atom and volumes by 1.5% on average. Its competing phases and elements may have used any of our builds. Put on one zero, their energies agreed within 0.13 meV per atom in nine of ten, but about one magnetic run in fifty ended in another state."}, "notes": ["A learned potential took the relaxation's first steps, and DFT finished it. No distortion of lower symmetry was looked for, except any that an order of spins or orbitals brings, so the crystal may be unstable against one.", "The values with spin–orbit coupling rest on a further run, with no atom moved. All the others leave it out.", "The hull is built from a list of measured and predicted phases of these elements, in the same method. Most of those were relaxed by a learned potential and then loosely by DFT, which in a few left the potential's cell as it was.", "In our tests the cohesive energies of 22 transition metals missed by 0.4 eV per atom on average, and a compound carries its elements' errors in proportion.", "The states at the Fermi level are averaged over about 0.1 eV.", "A label such as Ta1 counts that element's sites, in the structure's order.", "The formation energy is relative to bcc Ta, bcc Mo and fcc Ir."], "structure": {"cell": {"a": 3.222, "c": 9.535}, "sites": [["Ta", "1a", 0, 0, 0], ["Ta", "2g", 0, 0, 0.3311], ["Mo", "2h", 0.5, 0.5, 0.1708], ["Ir", "1d", 0.5, 0.5, 0.5]], "relaxed_in": "r²SCAN", "before_relaxation": {"source": "a calculated one from the Alexandria database", "space_group": "P4/mmm", "cell": {"a": 3.242, "c": 9.555}, "sites": [["Ta", "1a", 0, 0, 0], ["Ta", "2g", 0, 0, 0.3314], ["Mo", "2h", 0.5, 0.5, 0.1706], ["Ir", "1d", 0.5, 0.5, 0.5]]}}, "values": {"formation_energy_eV_per_atom": -0.357, "energy_above_hull_meV_per_atom": 60, "cohesive_energy_eV_per_atom": 7.4, "band_gap_eV": 0.0, "states_at_fermi_level_per_eV_per_atom": 0.67, "unenhanced_sommerfeld_coefficient_mJ_per_K2_per_mol_of_atoms": 1.57, "density_g_per_cm3": 15.55, "volume_Å3_per_atom": 16.5, "magnetic_order": "none", "formation_energy_with_spin_orbit_eV_per_atom": -0.367, "band_gap_with_spin_orbit_eV": 0.0, "states_at_fermi_level_with_spin_orbit_per_eV_per_atom": 0.63, "dimensions_of_bonding": 3, "is_polar": false, "nearest_neighbours_Å": {"Ta–Mo": 2.74, "Ta–Ir": 2.79}, "neighbours": {"Ta1": "8 Mo at 2.80 Å and 6 Ta (2 at 3.16 and 4 at 3.22 Å)", "Ta2": "4 Mo at 2.74 Å, 4 Ir at 2.79 Å and 6 Ta (1 at 3.16 and 5 at 3.22 Å)", "Mo": "8 Ta (4 at 2.74 and 4 at 2.80 Å), 1 Ir at 3.14 Å and 5 Mo (4 at 3.22 and 1 at 3.26 Å)", "Ir": "8 Ta at 2.79 Å, 2 Mo at 3.14 Å and 4 Ir at 3.22 Å"}, "lowest_mixture_of_other_formulas": [{"formula": "Ta6Mo5Ir", "space_group": "Immm", "share_of_atoms": 0.8, "formation_energy_eV_per_atom": -0.337, "structure_is_from": "Alexandria"}, {"formula": "TaIr", "space_group": "Cmcm", "share_of_atoms": 0.2, "formation_energy_eV_per_atom": -0.652, "structure_is_by_analogy": true}], "energy_above_that_mixture_meV_per_atom": 43}, "notes_on_the_results": {"notes": ["The crystal lies 60 meV per atom above another structure of this formula, one built by analogy with a form of Ta₃Mo₂Al, in space group Cmmm. That structure has a formation energy of −0.417 eV per atom and 16.4 Å³ per atom, and is listed with 6 atoms in its primitive cell. On its own mesh of k-points, that structure's gap is zero in r²SCAN.", "The TaIr in the mixture lies 11 meV per atom below a measured form, which is in space group Pmma (COD 1523600).", "No lower state came from starting with parallel or opposed spins."]}, "run_times": {"relaxation_and_ground_state": ["The learned potential PET-MAD, first guess at the structure, which DFT may not use (6 atoms): 10 s on 4 vCPUs (AMD EPYC).", "r²SCAN single point, 12 runs: from 6 s (6 atoms, 324 k-points, light settings) to 37 s (12 atoms, 200 k-points, spin-polarised, light settings) on 4 vCPUs (Intel Xeon), summing to 3.1 min.", "r²SCAN relaxation (6 atoms, 384 k-points, 5 steps): 11 s on 4 vCPUs (Intel Xeon).", "r²SCAN single point with band energies (6 atoms, 432 k-points, bands at 211 k-points): 10 s on 4 vCPUs (AMD EPYC).", "r²SCAN single point with density of states (6 atoms, 243 k-points, 1,944-point k-mesh for the density of states): 7 s on 4 vCPUs (AMD EPYC).", "r²SCAN+SOC single point with density of states (6 atoms, 243 k-points, 1,944-point k-mesh for the density of states): 18 s on 16 vCPUs (Intel Xeon).", "Together these used 20 vCPU-minutes."]}}